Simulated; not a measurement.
{"formula": "C4H10INO", "space_group": "P2_1/c", "property": "relaxed structure and formation energy", "method": {"name": "r²SCAN+rVV10", "program": "dft", "known_error": "On molecular and organic crystals with hydrogen in our tests, none with a Hubbard U, it put 14 formation energies 0.1 eV per atom below their measured enthalpies, and made volumes 5% too small, on average. Its competing phases and elements may have used any of our builds. Put on one zero, their energies agreed within 0.13 meV per atom in nine of ten, but about one magnetic run in fifty ended in another state."}, "notes": ["The values with spin–orbit coupling rest on a further run, with no atom moved. All the others leave it out.", "The hull is built from a list of measured and predicted phases of these elements, in the same method. Most of those were relaxed by a learned potential and then loosely by DFT, which in a few left the potential's cell as it was.", "The formation energy leaves out zero-point energy, which matters with so much hydrogen, and in our tests those of compounds rich in N–H bonds lay 0.06 to 0.19 eV per atom below their measured enthalpies.", "The cohesive energy is relative to free atoms, and not to free molecules.", "An organic compound can lie far above the hull and still keep, since its bonds change only over high barriers.", "The groups are judged by their atoms' distances, and leave out bonds to metals.", "A label such as C1 counts that element's sites, in the structure's order.", "The formation energy is relative to graphite, H₂ molecules, O₂ molecules, N₂ molecules and solid I₂.", "Our list of phases has no other structure of this formula, so none was compared.", "In a crystal of molecules, the gap in r²SCAN+rVV10 was typically 35 to 45% narrower than by G₀W₀ in our tests.", "With spin–orbit coupling a gap in r²SCAN+rVV10 is usually too narrow, so it needn't be nearer the real one than the gap without."], "values": {"formation_energy_eV_per_atom": -0.293, "energy_above_hull_meV_per_atom": 148, "cohesive_energy_eV_per_atom": 4.02, "band_gap_eV": 4.93, "gap_is_direct": true, "least_direct_gap_eV": 4.93, "density_g_per_cm3": 2.13, "volume_Å3_per_atom": 9.86, "magnetic_order": "none", "formation_energy_with_spin_orbit_eV_per_atom": -0.291, "band_gap_with_spin_orbit_eV": 4.74, "least_direct_gap_with_spin_orbit_eV": 4.74, "covalent_groups_of_non_metals_per_formula_unit": {"C4H10NO": 1}, "dimensions_of_bonding": 0, "is_polar": false, "nearest_neighbours_Å": {"H–N": 1.04, "C–H": 1.09, "C–O": 1.42, "H–I": 2.52}, "neighbours": {"C1 and C2": "2 H at 1.09 Å (109 to 110° apart), 1 N at 1.49 Å and 1 C at 1.51 Å (N–C–C 110°)", "C3 and C4": "2 H at 1.09 to 1.10 Å (108° apart), 1 O at 1.42 Å and 1 C at 1.51 Å (O–C–C 111°)", "H1, H2, H4, H5, H6, H7, H9 and H10": "1 C at 1.09 to 1.10 Å", "H3 and H8": "1 N at 1.04 Å, facing 1 I at 2.52 to 2.59 Å (N–H···I 148 to 164°)", "O": "2 C at 1.42 Å (110° apart)", "N": "2 H at 1.04 Å (108° apart) and 2 C at 1.49 Å (C–N–C 112°)", "I": "2 H at 2.52 and 2.59 Å (147° apart)"}, "lowest_mixture_of_other_formulas": [{"formula": "NH4I", "space_group": "P4/nmm", "share_of_atoms": 0.353, "formation_energy_eV_per_atom": -0.499, "structure_is_from": "the Materials Project"}, {"formula": "CH4", "space_group": "I-43m", "share_of_atoms": 0.294, "formation_energy_eV_per_atom": -0.258, "structure_is_from": "the Materials Project"}, {"formula": "H2O", "space_group": "R-3", "share_of_atoms": 0.176, "formation_energy_eV_per_atom": -1.067, "structure_is_from": "the Materials Project"}, {"formula": "C", "share_of_atoms": 0.176}], "energy_above_that_mixture_meV_per_atom": 148}, "measured": ["Measured at 294 K: a = 6.652 Å, b = 10.468 Å, c = 10.259 Å and β = 98.70° (Loehlin and Okasako, Acta Crystallographica B, 2007; COD 2102696). The relaxed volume is 5.1% smaller. In the measured cell, the relaxed fractional coordinates put every atom but H within 0.09 Å of its measured place, and every H within 0.24 Å. A measured place of H is often rough, above all where it was found with X-rays, which hardly see H and put it too near the atom that it is bonded to.", "Measured: volume 10.38 Å³/atom (294 K, diffraction)."], "structure": {"cell": {"a": 6.559, "b": 10.285, "c": 10.058, "beta": 98.92}, "sites": [["C", "4e", 0.1749, 0.0245, 0.1953], ["C", "4e", 0.178, 0.7153, 0.7167], ["C", "4e", 0.2984, 0.0074, 0.0815], ["C", "4e", 0.3019, 0.7188, 0.6021], ["H", "4e", 0.0098, 0.0281, 0.158], ["H", "4e", 0.0131, 0.7226, 0.6791], ["H", "4e", 0.1111, 0.5813, 0.8585], ["H", "4e", 0.2208, 0.1124, 0.2528], ["H", "4e", 0.2236, 0.7072, 0.2894], ["H", "4e", 0.2609, 0.0859, 0.009], ["H", "4e", 0.2657, 0.6916, 0.0458], ["H", "4e", 0.3621, 0.5849, 0.8405], ["H", "4e", 0.4644, 0.0117, 0.1201], ["H", "4e", 0.4682, 0.7174, 0.64], ["O", "4e", 0.2495, 0.6124, 0.5128], ["N", "4e", 0.2118, 0.5884, 0.7891], ["I", "4e", 0.2568, 0.1169, 0.5859]], "relaxed_in": "r²SCAN+rVV10", "before_relaxation": {"source": "a measured one from the Crystallography Open Database", "space_group": "P2_1/c", "cell": {"a": 6.652, "b": 10.468, "c": 10.259, "beta": 98.7}, "sites": [["C", "4e", 0.1772, 0.0235, 0.2002], ["C", "4e", 0.1806, 0.7107, 0.722], ["C", "4e", 0.2959, 0.0062, 0.0876], ["C", "4e", 0.3, 0.715, 0.608], ["H", "4e", 0.0294, 0.0229, 0.1627], ["H", "4e", 0.0332, 0.7167, 0.6842], ["H", "4e", 0.14, 0.58, 0.851], ["H", "4e", 0.2121, 0.1062, 0.247], ["H", "4e", 0.2176, 0.7171, 0.2848], ["H", "4e", 0.2694, 0.0796, 0.025], ["H", "4e", 0.2755, 0.7022, 0.0596], ["H", "4e", 0.327, 0.586, 0.832], ["H", "4e", 0.4435, 0.0041, 0.1254], ["H", "4e", 0.4476, 0.7073, 0.6448], ["O", "4e", 0.2465, 0.6105, 0.5205], ["N", "4e", 0.2158, 0.5872, 0.7922], ["I", "4e", 0.2561, 0.1155, 0.585]]}}, "notes_on_the_results": {"notes": ["DFT reaches this structure both by itself and after a learned potential has taken the relaxation's first steps. No distortion of lower symmetry was looked for, except any that an order of spins or orbitals brings, so the crystal may be unstable against one.", "Its volume ends 5% smaller than in the measured structure from which it began. The calculation leaves out thermal and zero-point expansion.", "The strongest bonds, judged by their lengths, form separate C₄H₁₀ON groups and single I atoms, and the shortest contact between those is H–H at 2.30 Å. That joins two of one kind of part, and not parts of different kinds. Between atoms other than H it is C–C at 3.32 Å.", "The relaxed crystal is itself among the listed phases, and the Materials Project or the COD lists a sample in its space group.", "No moments survive from a start with parallel spins.", "The band gap is direct, at Γ."]}, "run_times": {"relaxation_and_ground_state": ["The learned potential PET-MAD, first guess at the structure, which DFT may not use (68 atoms): 37 s on 4 vCPUs (AMD EPYC).", "r²SCAN+rVV10 single point, 3 runs (68 atoms): from 6 s (12 k-points) to 27 s (16 k-points, spin-polarised) on 16 vCPUs, summing to 44 s.", "r²SCAN+rVV10 relaxation, 4 runs (68 atoms): from 15 s (12 k-points, 8 steps) to 38 s (16 k-points, 11 steps) on 16 vCPUs, summing to 1.7 min.", "r²SCAN+rVV10 single point with band energies, 2 runs (68 atoms, 16 k-points): 14 s (bands at 5 k-points) and 36 s (bands at 57 k-points) on 16 vCPUs (Intel Xeon).", "r²SCAN+rVV10+SOC single point with band energies, 2 runs (68 atoms, 12 k-points): 24 s (bands at 12 k-points) and 65 s (with a search for the band edges over many further k-points) on 16 vCPUs.", "Together these used 78 vCPU-minutes."]}}